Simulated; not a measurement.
{"formula": "Rb3NdBi2S6", "space_group": "C2/m", "property": "electric field gradients and quadrupole couplings", "method": {"name": "r²SCAN+rVV10", "program": "our DFT code", "known_error": "In our tests on 74 crystals, 83 quadrupole couplings of various elements lay typically 10% from the measured ones, and within 25% four times in five, though small ones can be far off."}, "notes": ["The gradients are for atoms at rest. Vzz is the tensor's principal value of largest size. A coupling is the size of eQVzz/h, for the isotope's tabulated quadrupole moment Q (Stone, IAEA, INDC(NDS)-0833, 2021, and for Bi arXiv:2503.19488). A site's number counts its element's sites in the structure's order. The gradients are calculated with harder PAW data than usual, which can change the gradients at elements other than Bi by about a tenth.", "Spin–orbit coupling is left out, which can move the gradients at and beside Bi. In our tests it moved some heavy elements' by next to nothing, and Bi's in Bi₂Se₃ by over half.", "Any hyperfine field from the 4f moments of Nd is left out.", "The remaining notes are on the crystal's structure and ground state.", "Nd is calculated as trivalent, with its 4f electrons held in the core, so their moment and levels are left out. Its PAW file is pslibrary's, regenerated with an added f projector that was set by agreement with VASP.", "Without spin–orbit coupling, the gap in r²SCAN+rVV10 of a compound of Pb, Bi or Po can be far wider than the real one, as it is in PbTe and Bi₂Te₃."], "values": {"sites": {"Rb1": {"Vzz_1e21_V_per_m2": -5.62, "asymmetry": 0.06, "isotope": "87Rb", "quadrupole_coupling_size_MHz": 18.1, "highest_NQR_line_MHz": 9.07}, "Rb2": {"Vzz_1e21_V_per_m2": -5.58, "asymmetry": 0.04, "isotope": "87Rb", "quadrupole_coupling_size_MHz": 18.0, "highest_NQR_line_MHz": 9.0}, "Nd": {"Vzz_1e21_V_per_m2": null}, "Bi": {"Vzz_1e21_V_per_m2": -0.97, "asymmetry": 0.08, "Vzz_axis": "at 56° to its shortest bond (to S)", "isotope": "209Bi", "quadrupole_coupling_size_MHz": 9.95, "highest_NQR_line_MHz": 1.66}, "S1": {"Vzz_1e21_V_per_m2": -5.96, "asymmetry": 0.18, "isotope": "33S", "quadrupole_coupling_size_MHz": 9.99, "highest_NQR_line_MHz": 5.02}, "S2": {"Vzz_1e21_V_per_m2": -5.96, "asymmetry": 0.18, "isotope": "33S", "quadrupole_coupling_size_MHz": 10.0, "highest_NQR_line_MHz": 5.02}}}, "structure": {"cell": {"a": 7.203, "b": 12.477, "c": 8.002, "beta": 107.48}, "sites": [["Rb", "2a", 0, 0, 0], ["Rb", "4g", 0, 0.3325, 0], ["Nd", "2d", 0, 0.5, 0.5], ["Bi", "4h", 0, 0.1666, 0.5], ["S", "4i", 0.2328, 0, 0.7019], ["S", "8j", 0.2345, 0.3328, 0.7017]], "relaxed_in": "r²SCAN+rVV10", "starting_structure": "a calculated one from the Alexandria database"}, "ground_state": {"method": "r²SCAN+rVV10", "program": "our DFT code", "energy_above_hull_meV_per_atom": 0, "magnetic_order_without_4f_moments": "none"}, "notes_on_the_results": {"notes": ["In 10²¹ V/m², Vzz comes out as +5.53 (asymmetry 0.02) at Nd. That isn't given as a value, since the 4f electrons are frozen as a round shell, which leaves out their own gradient.", "By Löwdin's projections, Bi's p orbital along the axis of Vzz holds 0.72 electrons, and the two across it 0.70 each on average. These counts move charge from anions to cations, so they compare only between sites with like neighbours, and to about 0.03 electron. In our tests an imbalance of under 0.2 electron followed the gradient poorly."]}, "run_times": {"this_property": ["Our DFT code, r²SCAN+rVV10 single point with electric field gradients (12 atoms, 108 k-points, 800 eV cutoff): 14 s on 16 vCPUs (AMD EPYC).", "Our DFT code, r²SCAN+rVV10 single point (12 atoms, 108 k-points): 8 s on 16 vCPUs (AMD EPYC).", "Together these used 5.9 vCPU-minutes."]}}